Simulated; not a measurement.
{"formula": "CdZnSi2P4", "space_group": "I-4", "property": "Pockels effect", "method": {"name": "r²SCAN perturbation theory for χ⁽²⁾, the Raman tensors, the Born charges and the vibrations at Γ, in a clamped cell at 0 K and at low optical frequency", "program": "The DFT code, with our own scripts for combining those by Veithen, Gonze and Ghosez's formula", "known_error": "In our tests on ten bulk crystals with gaps over 1.5 eV in r²SCAN, a main entry was typically 16% from the measured one and 0.6 to 1.3 times it, but three or four times off against films of AlN and GaN, and other entries were rougher."}, "notes": ["r is in Voigt's notation, with x, y and z along a, b and c. Symmetry gives the entries that aren't listed, and all change sign in the inverted crystal.", "Each largest value is over all polarisations of the light and directions of the field. The field's sense, which isn't given, is the one that makes r positive, and its parts' signs follow that.", "A field E changes the refractive index n by −n³rE/2.", "The remaining notes are on the crystal's structure and ground state.", "The gap in r²SCAN is typically 20 to 30% too narrow, by our tests."], "structure": {"cell": {"a": 5.527, "c": 10.512}, "sites": [["Cd", "2a", 0, 0, 0], ["Zn", "2c", 0, 0.5, 0.25], ["Si", "2b", 0, 0, 0.5], ["Si", "2d", 0, 0.5, 0.75], ["P", "8g", 0.2183, 0.2385, 0.6304]], "relaxed_in": "r²SCAN", "starting_structure": "a calculated one from the Open Quantum Materials Database"}, "values": {"largest_r_pm_per_V": 3.31, "largest_n3r_pm_per_V": 99.0, "largest_n3r_over_the_permittivity_along_the_field_pm_per_V": 8.42, "of_the_largest_r": {"light_polarised": "at θ = 55° from z and φ = −44° from x", "field": "at θ = 55° from z and φ = −44° from x", "electrons_part_pm_per_V": 3.33, "ions_part_pm_per_V": -0.02, "clamped_permittivity_along_the_field": 11.8, "vibrations_that_give_most": [{"frequency_cm-1": 172, "part_pm_per_V": -0.19, "kinetic_energy": "31% on P, 30% on Si, 29% on Zn and 11% on Cd"}, {"frequency_cm-1": 479, "part_pm_per_V": 0.08, "kinetic_energy": "55% on Si and 45% on P"}, {"frequency_cm-1": 302, "part_pm_per_V": 0.06, "kinetic_energy": "84% on P"}]}, "r_pm_per_V": {"r41": -2.87, "r63": -2.86, "r51": 0.08, "r13": 0.07}, "electrons_parts_pm_per_V": {"r41": -2.89, "r63": -2.88, "r51": 0.07, "r13": 0.07}, "ions_parts_pm_per_V": {"r41": 0.02, "r63": 0.02, "r51": 0.01, "r13": 0.0}, "refractive_indices_for_light_polarised": {"across c": 3.105, "along c": 3.098}}, "ground_state": {"method": "r²SCAN", "program": "dft", "energy_above_hull_meV_per_atom": 14, "magnetic_order": "none"}, "notes_on_the_results": {"notes": ["The electrons' response keeps r²SCAN's own gap, which is about 1.7 eV on its k-mesh, though a mesh can miss the band edges. The cell is clamped, as above its acoustic resonances, so the part that a piezoelectric strain adds is left out.", "The product n³r is largest for about the same light and field as r.", "The ratio of n³r to the clamped permittivity along the field is largest for about the same light and field as r."]}, "run_times": {"this_property": ["r²SCAN DFPT Raman tensors and χ⁽²⁾ with their ground state (8 atoms, 4×4×4 k-mesh, 7×7×7 k-mesh for the density and further k-points of its own for the field's response): 5.3 min on 16 vCPUs (AMD EPYC).", "r²SCAN DFPT Γ-point phonons, permittivity and Born charges with their ground state (8 atoms, 5×5×5 k-mesh, further k-points of its own for the field's response): 24 s on 16 vCPUs (AMD EPYC).", "Together these used 92 vCPU-minutes."]}}